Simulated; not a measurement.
{"series": "A molecule breaks one of a surface atom's bonds (the proton's relay: none; the surface: Si(100)-(2×1), with one H on each dimer atom; the site: 1; the bond: to *Si (a back bond); the atom's end groups: H; the atom's bonds to the solid: 3; the reacting element: C)", "what_changes": "the etchant", "about": "These values are gathered from the members' own records, and the series may have further members that aren't given here. A pair of members is compared in the methods that have both. The methods disagree on it if two put it in opposite orders, each by more than any stated margin, and it's otherwise too close to tell if one is within that margin. Signs are counted likewise. A percentage is null where the mean size is within the margin. Agreement between methods doesn't show that they're right.", "quantities": [{"quantity": "the reaction energy, in eV", "methods_and_checks": ["Plane-wave PAW DFT on slabs in VASP 6.6.1, with no zero-point terms. A learned potential proposed the structures, r²SCAN+rVV10 converged them, and any other method is a single point on those. Where 17 saddles from the same search were set against experiments, mostly for small molecules on silicon and metals, r²SCAN+rVV10's energy from the gas was off by 0.38 eV on average (70% of their mean size), and too low in 16. Against seven measured activation energies of eliminations from silanes, halodisilanes and germanes in the gas, r²SCAN+rVV10 with zero-point terms was off by 0.18 eV on average (8%), and missed our mark on the changes between like reactions (0.28 eV off, or about 100% of their mean size). On those molecules ωB97M-V (7%) and CCSD(T) (5%) met our marks. The highest step of one atom's removal didn't predict the measured activation energies of eight whole etches of Si and SiO₂, and missed our mark. Three of those, all by halogens or their atoms, had a stage for which no path to a stable product was found, and the other five were off by 0.8 eV on average (about 80%). These checks, and any counts of repeated searches, are from calculations in our DFT code, another code. The quickest 26 of 28 steps that were searched afresh in both codes had the same sort of outcome, though in one a search found only a part of the path. Their r²SCAN+rVV10 barriers and other energies differed by a mean 0.018 eV (under 2%), and by at most 0.05 eV but for two reaction energies (0.13 and 0.28 eV), whose searches probably found different products. The other 2 weren't compared. RPBE has no dispersion term, so can put a state that dispersion binds, as it does a large adsorbed molecule, far too high. The methods' agreement is therefore also counted without it."], "members": [{"member": "F₂", "note": "Its own record lists a doubt. A search for the etchant's first reaction there has a record of its own. It's to the lowest product found. The first search's product gives -4.95 eV in r²SCAN+rVV10.", "r²SCAN+rVV10": -5.2, "HSE06-D3(BJ)": -5.02, "rev-vdW-DF2": -4.92, "RPBE": -4.32}, {"member": "H₂O₂", "note": "Its own record lists a doubt. A search for the etchant's first reaction there has a record of its own.", "r²SCAN+rVV10": -2.77, "HSE06-D3(BJ)": -2.67, "rev-vdW-DF2": -2.59, "RPBE": -1.86}], "agreement": {"margin": 0.03, "all methods but RPBE": {"on_each_member's_sign": {"agree": 2, "disagree": 0}, "on_each_pair's_order": {"agree": 1, "disagree": 0}}, "all methods": {"on_each_member's_sign": {"agree": 2, "disagree": 0}, "on_each_pair's_order": {"agree": 1, "disagree": 0}}, "HSE06-D3(BJ) against r²SCAN+rVV10": {"on_each_member's_sign": {"agree": 2, "disagree": 0}, "on_each_pair's_order": {"agree": 1, "disagree": 0}, "mean_difference": 0.14, "mean_absolute_difference_as_percent_of_the_mean_size": 3.5, "mean_absolute_difference_in_changes_between_members_as_percent_of_their_mean_size": 3.3}, "rev-vdW-DF2 against r²SCAN+rVV10": {"on_each_member's_sign": {"agree": 2, "disagree": 0}, "on_each_pair's_order": {"agree": 1, "disagree": 0}, "mean_difference": 0.23, "mean_absolute_difference_as_percent_of_the_mean_size": 5.8, "mean_absolute_difference_in_changes_between_members_as_percent_of_their_mean_size": 4.1}, "RPBE against r²SCAN+rVV10": {"on_each_member's_sign": {"agree": 2, "disagree": 0}, "on_each_pair's_order": {"agree": 1, "disagree": 0}, "mean_difference": 0.895, "mean_absolute_difference_as_percent_of_the_mean_size": 22.5, "mean_absolute_difference_in_changes_between_members_as_percent_of_their_mean_size": 1.2}}}]}